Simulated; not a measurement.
{"formula": "GaV4S8", "space_group": "F-43m", "property": "the elastic constants, and the bulk, shear and Young's moduli", "method": {"name": "small strains, starting from the crystal as relaxed in PBEsol", "program": "our DFT code", "run_in": "PBEsol", "as_run": ["Our DFT code strained the relaxed crystal, in PBEsol."], "in_general": "The cell is strained slightly along each independent direction, its atoms are relaxed, and the elastic constants are read from the stresses, in the ground state's own method and magnetic order. The moduli are Hill's means for a dense polycrystal at 0 K. They say how a perfect crystal gives at first, and nothing of when it yields or breaks. Our DFT code, VASP or ABINIT gives the forces and stresses, and our own scripts fit the constants to them. Outside our DFT code they also relax the atoms, and they correct VASP's stress for its cutoff."}, "notes": ["Our DFT code strained the relaxed crystal, in PBEsol."], "values": {"bulk_modulus_in_GPa": 90, "shear_modulus_in_GPa": 52, "Young's_modulus_in_GPa": 130}, "structure": {"cell": {"a": 9.508}, "sites": [["Ga", "4a", 0, 0, 0], ["V", "16e", 0.3961, 0.3961, 0.3961], ["S", "16e", 0.1376, 0.1376, 0.1376], ["S", "16e", 0.6305, 0.6305, 0.6305]], "relaxed_in": "PBEsol", "starting_structure": "a measured one from the Crystallography Open Database"}, "notes_on_the_results": {"notes": ["Elastic constants in GPa (atoms relaxed under strains of about 2%): C₁₁ = 147, C₁₂ = 61.4, C₄₄ = 58.8.", "A polycrystal, by Hill's mean: bulk modulus 89.9 GPa, shear modulus 51.7 GPa, Young's modulus 130 GPa, Poisson's ratio 0.26."]}, "run_times": {"this_calculation": ["Our DFT code, PBEsol relaxation in a fixed cell for the elastic constants, 2 runs (13 atoms, 10×10×10 k-mesh, 6 steps): 98 s to 1.9 min each on 16 vCPUs."]}}